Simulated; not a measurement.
{"formula": "NH4AlBP2O8(OH)", "space_group": "P2_1/c", "property": "effective masses", "method": {"name": "r²SCAN without spin–orbit coupling or phonons, as the bare bands' conductivity masses, averaged over each edge's carriers at 300 K", "program": "The DFT code and BoltzTraP2 26.3.1", "known_error": "We have no test on bands as narrow as its holes', whose masses depend strongly on the functional, and whose real carriers often hop as small polarons, while in our tests the electrons' masses of 12 semiconductors were 8% off HSE06's."}, "notes": ["A carrier's mass is the harmonic mean over directions.", "The distance to the next band is the least at one k-point, among the states within 0.1 eV of the edge.", "Values are capped at 50 mₑ. A heavier mass is only rough, and the interpolation's noise can make it far too light.", "The remaining notes are on the crystal's structure and ground state.", "The gap in r²SCAN is typically 20 to 30% too narrow, by our tests."], "structure": {"cell": {"a": 9.318, "b": 8.312, "c": 9.464, "beta": 104.37}, "sites": [["N", "4e", 0.177, 0.0976, 0.0666], ["H", "4e", 0.1034, 0.1847, 0.0179], ["H", "4e", 0.1437, 0.0514, 0.1553], ["H", "4e", 0.1829, 0.0064, -0.0048], ["H", "4e", 0.2792, 0.148, 0.1061], ["H", "4e", 0.3863, 0.0711, 0.4967], ["Al", "4e", 0.2052, 0.6536, 0.9336], ["B", "4e", 0.3329, 0.0572, 0.6963], ["P", "4e", 0.0729, 0.5621, 0.204], ["P", "4e", 0.4139, 0.7391, 0.7261], ["O", "4e", 0.0779, 0.5138, 0.8053], ["O", "4e", 0.0805, 0.6553, 0.067], ["O", "4e", 0.1106, 0.6651, 0.3419], ["O", "4e", 0.1887, 0.079, 0.7273], ["O", "4e", 0.3048, 0.0378, 0.5356], ["O", "4e", 0.344, 0.6313, 0.8195], ["O", "4e", 0.3446, 0.7192, 0.565], ["O", "4e", 0.4121, 0.5818, 0.2732], ["O", "4e", 0.4163, 0.2041, 0.7411]], "relaxed_in": "r²SCAN", "starting_structure": "a measured one from the Crystallography Open Database"}, "values": {"electron_mass_mₑ": 0.59, "electron_masses_by_direction_mₑ": {"at 5° from [10−1]": 0.56, "across that direction": 0.6}, "electron_density_of_states_mass_mₑ": 0.58, "effective_density_of_conduction_states_at_300_K_per_cm3": 1.1e+19, "conduction_bottom_at": "Γ", "distance_to_the_next_conduction_band_eV": 1.24, "hole_mass_mₑ": 4.4, "hole_masses_by_direction_mₑ": {"along c": 1.5, "along b": "over 50", "normal to the bc plane": "over 50"}, "hole_density_of_states_mass_mₑ": 11, "effective_density_of_valence_states_at_300_K_per_cm3": 9.5e+20, "valence_top_at": "Γ", "distance_to_the_next_valence_band_eV": 0.0}, "ground_state": {"method": "r²SCAN", "program": "dft", "energy_above_hull_meV_per_atom": 0, "magnetic_order": "none"}, "notes_on_the_results": {"notes": ["Holes, whose edge lies at Γ: 1.49 mₑ along c, 110 along b and 160 normal to the bc plane, with a harmonic mean of 4.37. Their density-of-states mass, with all bands and valleys, is 11.3 mₑ. At the edge's own wavevector, the next band lies 0.02 eV lower. Among the states within 0.1 eV of the edge, that vertical distance falls to zero."]}, "run_times": {"this_property": ["r²SCAN single point with band energies, 5 runs (76 atoms, 18 k-points): from 20 s (bands at 28 k-points) to 86 s (bands at 320 k-points) on 16 vCPUs (AMD EPYC), summing to 5.5 min.", "BoltzTraP2, band interpolation and Boltzmann transport (76 atoms, 10 bands, 427 irreducible k-points): 4 s on 4 vCPUs (Intel Xeon).", "Together these used 87 vCPU-minutes."]}}